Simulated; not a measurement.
{"formula": "Na4Al3Cr(P2O7)4", "space_group": "P1", "property": "electric field gradients and quadrupole couplings", "method": {"name": "r²SCAN+U (U = 1 eV on Cr)", "program": "dft", "known_error": "In our tests on 74 crystals, none a known magnet or with a U, 83 quadrupole couplings lay typically 10% from the measured ones, but small ones can be far off, and in four salts with nearly degenerate d orbitals Fe's Mössbauer splittings were mostly 1.6 to 3 times too large."}, "notes": ["The gradients are for atoms at rest. Vzz is the tensor's principal value of largest size. A coupling is the size of eQVzz/h, for the isotope's tabulated quadrupole moment Q (Stone, IAEA, INDC(NDS)-0833, 2021). A site's number counts its element's sites in the structure's order.", "The gradients are those of the magnetic state, whose order, uneven filling of the orbitals or slight distortion can give a site a gradient or an asymmetry that the structure's symmetry forbids. Where it makes a site's atoms differ, the largest is given. An NQR line leaves out the hyperfine field of that order, which would split it.", "The remaining notes are on the crystal's structure and ground state.", "In our tests on oxides, the gap in r²SCAN with a U missed measured ones by 0.5 eV on average, and was about as often too wide as too narrow.", "r²SCAN+U can choose the wrong magnetic order, or give one to a crystal that really has none."], "caution": "Some of these results are doubtful; see the notes after them.", "structure": {"cell": {"a": 7.234, "b": 7.714, "c": 9.366, "alpha": 90.1, "beta": 111.73, "gamma": 90.13}, "sites": [["Na", "1a", 0, 0, 0], ["Na", "1a", -0.0009, 0.4487, 0.5014], ["Na", "1a", 0.5816, 0.4989, 0.0923], ["Na", "1a", 0.5809, 0.9523, 0.5935], ["Al", "1a", 0.0311, 0.4658, 0.0487], ["Al", "1a", 0.5498, 0.4849, 0.5436], ["Al", "1a", 0.5507, 0.9652, 0.0441], ["Cr", "1a", 0.0289, 0.9823, 0.5501], ["P", "1a", 0.2142, 0.2335, 0.3412], ["P", "1a", 0.2209, 0.2226, 0.8464], ["P", "1a", 0.3637, 0.721, 0.2494], ["P", "1a", 0.3659, 0.7283, 0.75], ["P", "1a", 0.6143, 0.1839, 0.3402], ["P", "1a", 0.6209, 0.2665, 0.8419], ["P", "1a", 0.9608, 0.6811, 0.753], ["P", "1a", 0.9597, 0.7649, 0.2484], ["O", "1a", 0.0997, 0.1926, 0.6774], ["O", "1a", 0.0949, 0.1161, 0.4017], ["O", "1a", 0.0969, 0.2693, 0.1735], ["O", "1a", 0.11, 0.341, 0.9128], ["O", "1a", 0.1668, 0.6236, 0.7363], ["O", "1a", 0.1675, 0.8283, 0.2382], ["O", "1a", 0.2908, 0.057, 0.9389], ["O", "1a", 0.289, 0.3951, 0.4396], ["O", "1a", 0.2918, 0.5575, 0.1534], ["O", "1a", 0.3012, 0.8928, 0.6547], ["O", "1a", 0.4064, 0.1231, 0.3515], ["O", "1a", 0.4167, 0.3301, 0.8584], ["O", "1a", 0.4747, 0.8407, 0.1832], ["O", "1a", 0.4767, 0.6078, 0.6846], ["O", "1a", 0.4832, 0.685, 0.4173], ["O", "1a", 0.4836, 0.7644, 0.9183], ["O", "1a", 0.601, 0.1701, 0.1753], ["O", "1a", 0.6002, 0.2794, 0.6752], ["O", "1a", 0.6453, 0.3716, 0.3969], ["O", "1a", 0.6482, 0.0789, 0.8979], ["O", "1a", 0.7545, 0.0582, 0.4506], ["O", "1a", 0.769, 0.3897, 0.95], ["O", "1a", 0.814, 0.8902, 0.1413], ["O", "1a", 0.8143, 0.5585, 0.6421], ["O", "1a", 0.9293, 0.8708, 0.7034], ["O", "1a", 0.9308, 0.5781, 0.1905], ["O", "1a", 0.9748, 0.7706, 0.4142], ["O", "1a", 0.9803, 0.6663, 0.9189]], "relaxed_in": "r²SCAN+U (U = 1 eV on Cr)", "starting_structure": "a calculated one from the Materials Project"}, "values": {"sites": {"Na1": {"Vzz_1e21_V_per_m2": -1.12, "asymmetry": 0.2, "isotope": "23Na", "quadrupole_coupling_size_MHz": 2.82, "highest_NQR_line_MHz": 1.42}, "Na2": {"Vzz_1e21_V_per_m2": -1.05, "asymmetry": 0.45, "isotope": "23Na", "quadrupole_coupling_size_MHz": 2.64, "highest_NQR_line_MHz": 1.36}, "Na3": {"Vzz_1e21_V_per_m2": -1.1, "asymmetry": 0.15, "isotope": "23Na", "quadrupole_coupling_size_MHz": 2.75, "highest_NQR_line_MHz": 1.38}, "Na4": {"Vzz_1e21_V_per_m2": -1.44, "asymmetry": 0.17, "isotope": "23Na", "quadrupole_coupling_size_MHz": 3.62, "highest_NQR_line_MHz": 1.82}, "Al1": {"Vzz_1e21_V_per_m2": 0.33, "asymmetry": 0.83, "Vzz_axis": "at 18° to its shortest bond (to O)", "isotope": "27Al", "quadrupole_coupling_size_MHz": 1.16, "highest_NQR_line_MHz": 0.316}, "Al2": {"Vzz_1e21_V_per_m2": -0.43, "asymmetry": 0.12, "Vzz_axis": "at 72° to its shortest bond (to O)", "isotope": "27Al", "quadrupole_coupling_size_MHz": 1.54, "highest_NQR_line_MHz": 0.46}, "Al3": {"Vzz_1e21_V_per_m2": -0.38, "asymmetry": 0.8, "Vzz_axis": "at 74° to its shortest bond (to O)", "isotope": "27Al", "quadrupole_coupling_size_MHz": 1.34, "highest_NQR_line_MHz": 0.366}, "Cr": {"Vzz_1e21_V_per_m2": -0.92, "asymmetry": 0.66, "isotope": "53Cr", "quadrupole_coupling_size_MHz": 3.35, "highest_NQR_line_MHz": 1.79}, "P1": {"Vzz_1e21_V_per_m2": 5.3, "asymmetry": 0.14}, "P2": {"Vzz_1e21_V_per_m2": 5.36, "asymmetry": 0.11}, "P3": {"Vzz_1e21_V_per_m2": 5.56, "asymmetry": 0.14}, "P4": {"Vzz_1e21_V_per_m2": 5.5, "asymmetry": 0.21}, "P5": {"Vzz_1e21_V_per_m2": 5.92, "asymmetry": 0.17}, "P6": {"Vzz_1e21_V_per_m2": 5.96, "asymmetry": 0.18}, "P7": {"Vzz_1e21_V_per_m2": 5.94, "asymmetry": 0.17}, "P8": {"Vzz_1e21_V_per_m2": 5.75, "asymmetry": 0.17}, "O1": {"Vzz_1e21_V_per_m2": 9.47, "asymmetry": 0.42, "isotope": "17O", "quadrupole_coupling_size_MHz": 5.86, "highest_NQR_line_MHz": 1.7}, "O2": {"Vzz_1e21_V_per_m2": 10.6, "asymmetry": 0.21, "isotope": "17O", "quadrupole_coupling_size_MHz": 6.54, "highest_NQR_line_MHz": 1.95}, "O3": {"Vzz_1e21_V_per_m2": 9.53, "asymmetry": 0.32, "isotope": "17O", "quadrupole_coupling_size_MHz": 5.9, "highest_NQR_line_MHz": 1.74}, "O4": {"Vzz_1e21_V_per_m2": 10.4, "asymmetry": 0.22, "isotope": "17O", "quadrupole_coupling_size_MHz": 6.43, "highest_NQR_line_MHz": 1.91}, "O5": {"Vzz_1e21_V_per_m2": 13.3, "asymmetry": 0.43, "isotope": "17O", "quadrupole_coupling_size_MHz": 8.23, "highest_NQR_line_MHz": 2.39}, "O6": {"Vzz_1e21_V_per_m2": 13.1, "asymmetry": 0.45, "isotope": "17O", "quadrupole_coupling_size_MHz": 8.08, "highest_NQR_line_MHz": 2.34}, "O7": {"Vzz_1e21_V_per_m2": 9.72, "asymmetry": 0.51, "isotope": "17O", "quadrupole_coupling_size_MHz": 6.02, "highest_NQR_line_MHz": 1.73}, "O8": {"Vzz_1e21_V_per_m2": 9.65, "asymmetry": 0.52, "isotope": "17O", "quadrupole_coupling_size_MHz": 5.98, "highest_NQR_line_MHz": 1.71}, "O9": {"Vzz_1e21_V_per_m2": 9.58, "asymmetry": 0.55, "isotope": "17O", "quadrupole_coupling_size_MHz": 5.93, "highest_NQR_line_MHz": 1.69}, "O10": {"Vzz_1e21_V_per_m2": 9.55, "asymmetry": 0.64, "isotope": "17O", "quadrupole_coupling_size_MHz": 5.91, "highest_NQR_line_MHz": 1.66}, "O11": {"Vzz_1e21_V_per_m2": 12.8, "asymmetry": 0.47, "isotope": "17O", "quadrupole_coupling_size_MHz": 7.94, "highest_NQR_line_MHz": 2.29}, "O12": {"Vzz_1e21_V_per_m2": 12.8, "asymmetry": 0.49, "isotope": "17O", "quadrupole_coupling_size_MHz": 7.92, "highest_NQR_line_MHz": 2.28}, "O13": {"Vzz_1e21_V_per_m2": 10.7, "asymmetry": 0.22, "isotope": "17O", "quadrupole_coupling_size_MHz": 6.59, "highest_NQR_line_MHz": 1.96}, "O14": {"Vzz_1e21_V_per_m2": 10.6, "asymmetry": 0.21, "isotope": "17O", "quadrupole_coupling_size_MHz": 6.55, "highest_NQR_line_MHz": 1.95}, "O15": {"Vzz_1e21_V_per_m2": 9.83, "asymmetry": 0.28, "isotope": "17O", "quadrupole_coupling_size_MHz": 6.09, "highest_NQR_line_MHz": 1.8}, "O16": {"Vzz_1e21_V_per_m2": 9.69, "asymmetry": 0.29, "isotope": "17O", "quadrupole_coupling_size_MHz": 6.0, "highest_NQR_line_MHz": 1.77}, "O17": {"Vzz_1e21_V_per_m2": 9.66, "asymmetry": 0.3, "isotope": "17O", "quadrupole_coupling_size_MHz": 5.98, "highest_NQR_line_MHz": 1.76}, "O18": {"Vzz_1e21_V_per_m2": 9.71, "asymmetry": 0.3, "isotope": "17O", "quadrupole_coupling_size_MHz": 6.01, "highest_NQR_line_MHz": 1.77}, "O19": {"Vzz_1e21_V_per_m2": 9.12, "asymmetry": 0.44, "isotope": "17O", "quadrupole_coupling_size_MHz": 5.65, "highest_NQR_line_MHz": 1.64}, "O20": {"Vzz_1e21_V_per_m2": 9.24, "asymmetry": 0.44, "isotope": "17O", "quadrupole_coupling_size_MHz": 5.72, "highest_NQR_line_MHz": 1.66}, "O21": {"Vzz_1e21_V_per_m2": 10.2, "asymmetry": 0.28, "isotope": "17O", "quadrupole_coupling_size_MHz": 6.33, "highest_NQR_line_MHz": 1.87}, "O22": {"Vzz_1e21_V_per_m2": 10.3, "asymmetry": 0.23, "isotope": "17O", "quadrupole_coupling_size_MHz": 6.39, "highest_NQR_line_MHz": 1.9}, "O23": {"Vzz_1e21_V_per_m2": 10.5, "asymmetry": 0.22, "isotope": "17O", "quadrupole_coupling_size_MHz": 6.51, "highest_NQR_line_MHz": 1.94}, "O24": {"Vzz_1e21_V_per_m2": 10.5, "asymmetry": 0.21, "isotope": "17O", "quadrupole_coupling_size_MHz": 6.51, "highest_NQR_line_MHz": 1.94}, "O25": {"Vzz_1e21_V_per_m2": 8.68, "asymmetry": 0.58, "isotope": "17O", "quadrupole_coupling_size_MHz": 5.37, "highest_NQR_line_MHz": 1.52}, "O26": {"Vzz_1e21_V_per_m2": 8.99, "asymmetry": 0.46, "isotope": "17O", "quadrupole_coupling_size_MHz": 5.57, "highest_NQR_line_MHz": 1.61}, "O27": {"Vzz_1e21_V_per_m2": 9.22, "asymmetry": 0.44, "isotope": "17O", "quadrupole_coupling_size_MHz": 5.7, "highest_NQR_line_MHz": 1.65}, "O28": {"Vzz_1e21_V_per_m2": 9.56, "asymmetry": 0.3, "isotope": "17O", "quadrupole_coupling_size_MHz": 5.92, "highest_NQR_line_MHz": 1.74}}}, "ground_state": {"method": "r²SCAN+U", "program": "dft", "energy_above_hull_meV_per_atom": 1, "magnetic_order": "ferromagnetic", "kind_of_order_is_decided_in_this_method": false}, "notes_on_the_results": {"notes": ["By Löwdin's projections, Al1's p orbital along the axis of Vzz holds 0.41 electrons, and the two across it 0.42 each on average; Al2's p orbital along the axis of Vzz holds 0.41 electrons, and the two across it 0.41 each on average; Al3's p orbital along the axis of Vzz holds 0.42 electrons, and the two across it 0.41 each on average. These counts move charge from anions to cations, so they compare only between sites with like neighbours, and to about 0.03 electron. In our tests an imbalance of under 0.2 electron followed the gradient poorly.", "Where the asymmetry is near 1, Vzz's sign and axis say little.", "The remaining notes are on the crystal's structure and ground state.", "The magnetic order is undecided, since the lowest states are too close to rank with confidence. The spins lie 7.2 Å or more apart and hardly couple, so they would be paramagnetic at all but the lowest temperatures."]}, "run_times": {"this_property": ["r²SCAN+U single point with electric field gradients (44 atoms, 80 k-points, spin-polarised): 2.5 min on 16 vCPUs (Intel Xeon).", "r²SCAN+U single point (44 atoms, 80 k-points, spin-polarised): 3.4 min on 16 vCPUs (Intel Xeon).", "Together these used 96 vCPU-minutes."]}}